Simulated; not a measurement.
{"molecule": "La(SiMe3)Cl2", "what": "How dichloro(trimethylsilyl)lanthanum ionises, takes up an electron and breaks into ions, in the gas", "formula": "C3H9Cl2LaSi", "ligands": {"SiMe3": "trimethylsilyl"}, "about": "Each species is calculated as one molecule in vacuum, in its lowest form found. Molecules are chosen to fill series, and some have never been made.", "note": "La(SiMe3)Cl2 has 1 further La–C contact at a bonding distance (2.73 Å) and 2 further La–H contacts at a bonding distance (2.71 Å).", "series": ["The ions of M(SiMe3)Cl2, in the gas", "The ions of LaCl2X, in the gas", "Ions by the loss of SiMe3 from M(SiMe3)Cl2, in the gas", "Ions by the loss of X from LaCl2X, in the gas", "Ions by the loss of Cl from M(SiMe3)Cl2, in the gas", "Ions by the loss of Cl from LaCl2X, in the gas"], "method": {"program": "PySCF 2.15.1, with density fitting. Our own code converges most of its orbitals, by direct minimisation, moves the atoms, and does some of its sums in a faster order.", "structures": "Relaxed in ωB97X-D3(BJ) and def2-TZVP (def2-SVP on C and H past 12 atoms), with core potentials beyond Kr, and with diffuse s and p functions for an anion. Differences of its forces gave the harmonic vibrations. Hirshfeld's charges and spins rest on spherical, spin-restricted Hartree–Fock atoms in their ground configurations, with fractional fillings.", "search": "A neutral's shapes, conformers and spins were searched with the learned potential OrbMol-v2, and then with DFT. Each ion was relaxed in its likely spins, first in def2-SVP, from the neutral's structure, from forms that the potential proposed and, with up to 8 atoms, from stretched and bent ones. It's the lowest form that any start reached, even if its bonds changed. Other isomers weren't searched for, and may lie lower. For La(SiMe3)Cl and La(SiMe3)Cl⁺, a low form with other bonds that the search had passed over was then tried in ωB97M-V. The ions of La(SiMe3)Cl also started from its new form. Whatever its spin, such a further form is given only if, with the shared terms, it's over 0.05 eV below the first in ωB97M-V, and below it in another functional too.", "energies": "Differences of single points on those structures, with all electrons and scalar relativity (X2C), in x2c-TZVPPall with diffuse s, p and d functions (on H, x2c-TZVPall with a diffuse s). Each electronic state is the lowest found in ωB97X-D3(BJ), and the other methods start from it. Open shells are unrestricted, and so is a singlet where that was found to lower it. The main method is ωB97M-V, whose VV10 term is added after convergence, and B2GP-PLYP is a double hybrid. Each species has the spin that is lowest in ωB97M-V, unless all three other functionals put another lower. PBE0, and r²SCAN more so, tend to spread a hole or an extra electron too widely, which makes such ions too stable. An anion counts only if it holds its electron, in ωB97M-V and at its own structure, since the energy of one that doesn't depends on the basis.", "CCSD(T)": "On BHandHLYP's determinant of the same state, in x2c-QZVPPall with diffuse s to f functions (on H, x2c-TZVPPall with diffuse s and p). The empty orbitals are cut to the natural ones with fillings over about 10⁻⁴, and MP2 adds the rest. The valence is correlated, with the outer core of groups 1 to 12 and the filled d shell of groups 13 and 14. It isn't extrapolated to a complete basis.", "shared_terms": "Every method's value includes the same spin–orbit shift, from two-component X2C with Boettger's screening, in a split-valence basis, with 30% exact and 70% non-collinear Slater exchange, whose spin part is scaled where a transition metal's spin would otherwise change. In tests that scaling itself lowered a state by up to 0.14 eV (2% of an ionisation energy), and which states had it isn't recorded. The shift can also miss much of a degenerate level's lowering, which matters most in small radicals of heavy metals. Adiabatic values and thresholds are for 0 K, with the same unscaled zero-point energies. Vertical ones have none. An affinity is positive where the anion lies below the neutral.", "neutrals_whose_search_was_refined_in_PBE0-D3(BJ)_in_dft": ["La(SiMe3)Cl2", "LaCl2", "SiMe3"]}, "checks_against_measurements": ["On 24 measured vertical ionisation energies of transition metals' compounds (d⁰ and d¹⁰ halides and oxides, metallocenes and two carbonyls), ωB97M-V is off by a mean of 0.22 eV (2.3%), which passes the limit of 5% that was set beforehand, as do its trends. It had no case like this one, so this counts as unchecked.", "On 23 measured adiabatic ionisation energies of transition metals' compounds (small oxides, carbonyls, Cp compounds and three monofluorides), ωB97M-V is off by a mean of 0.22 eV (2.9%), which passes the limit of 5% that was set beforehand, as do its trends. It had no case like this one, so this counts as unchecked.", "On 36 measured adiabatic electron affinities of transition metals' compounds (mostly oxides and carbonyls, with only two halides), ωB97M-V is off by a mean of 0.20 eV (9.8%), which passes the limit of 12% that was set beforehand, as do its trends. It had no case like this one, so this counts as unchecked.", "On 14 measured vertical detachment energies (two thirds of them of metal halides' closed-shell anions), ωB97M-V is off by a mean of 0.13 eV (2.7%), but that is too few to judge. It gave no value for 1 more. Its mean signed error is -2.0%, and its largest is 0.22 eV. Its differences between related molecules are 17% off, and 5 of the 5 that are clearly not zero have the right sign. The other methods' mean errors are PBE0-D3(BJ) 11.1% on 14, r²SCAN-D4 15.0% on 14, B2GP-PLYP-D3(BJ) 5.4% on 14, CCSD(T) 1.2% on 14.", "On 16 measured thresholds of dissociative ionisation (of halomethanes, three hydrides and three carbonyls), ωB97M-V is off by a mean of 0.25 eV (2.1%), which passes the limit of 3% that was set beforehand, as do its trends. It had no case like this one, so this counts as unchecked.", "Vertical affinities and the other thresholds have no check of their own."], "check_of_the_search": "120 of these molecules, of up to 25 atoms, were drawn at random and calculated again from other starts, with twice the search. Of 63 main-group ones, 59 kept their ionisation energies and adiabatic affinity within 0.05 eV (about 0.5% of an ionisation energy), and in 1 a value changed by over 0.2 eV or only one search found the ion. Of 57 with a transition metal, 54 kept their ionisation energies and adiabatic affinity within 0.05 eV (about 0.5% of an ionisation energy), and in none a value changed by over 0.2 eV or only one search found the ion.", "check_in_a_second_code": "Psi4 1.11 repeated ωB97M-V's single points for 56 small molecules drawn at random, from its own first guess and with no search for the electronic state. Of 99 adiabatic ionisation energies and affinities, 88 agree within 0.02 eV (about 0.2% of an ionisation energy, or 1% of an affinity), and 9 differ by over 0.1 eV. In 8 of those Psi4's total energies are the higher, as they would be if it stopped in a higher state. The median difference is 0.3 meV. ", "doubts": ["Some of these results are doubtful; see the notes after them."], "ionisation": {"vertical_ionisation_energy": {"eV": {"ωB97M-V": 7.71, "PBE0-D3(BJ)": 7.52, "r²SCAN-D4": 7.4, "B2GP-PLYP-D3(BJ)": 7.6, "CCSD(T)": 7.72}, "agreement": "They agree on its sign, and span 0.32 eV (4% of ωB97M-V's).", "of_which_eV": {"spin–orbit": 0.0}}, "adiabatic_ionisation_energy": {"eV": {"ωB97M-V": 6.94, "PBE0-D3(BJ)": 6.73, "r²SCAN-D4": 6.63, "B2GP-PLYP-D3(BJ)": 6.84, "CCSD(T)": 6.96}, "agreement": "They agree on its sign, and span 0.33 eV (5% of ωB97M-V's).", "of_which_eV": {"zero-point": 0.01, "spin–orbit": 0.03}}, "the_ion's_relaxation_from_the_neutral's_structure_in_ωB97M-V_eV": -0.82, "the_orbital_that_is_emptied_in_ωB97M-V": {"percent_on": {"Si 3p": 46, "La 5d": 17, "C 2p": 10, "Si 3s": 8, "H 1s": 6, "La 6s": 4, "beyond the free atoms' filled and partly filled shells": 5}, "rms_radius_Å": 1.9, "without_that_electron_it_is_a": "doublet"}}, "attachment": {"vertical_electron_affinity": {"eV": {"ωB97M-V": 0.68, "PBE0-D3(BJ)": 0.81, "r²SCAN-D4": 0.84, "B2GP-PLYP-D3(BJ)": 0.76, "CCSD(T)": 0.81}, "agreement": "They agree on its sign, and span 0.16 eV (24% of ωB97M-V's).", "of_which_eV": {"spin–orbit": 0.0}}, "adiabatic_electron_affinity": {"the_ion_is": "rearranged", "eV": {"ωB97M-V": 1.14, "PBE0-D3(BJ)": 1.25, "r²SCAN-D4": 1.27, "B2GP-PLYP-D3(BJ)": 1.2, "CCSD(T)": 1.31}, "agreement": "They agree on its sign, and span 0.17 eV (15% of ωB97M-V's).", "of_which_eV": {"zero-point": 0.02, "spin–orbit": 0.0}}, "anion's_vertical_detachment_energy": {"the_ion_is": "rearranged", "eV": {"ωB97M-V": 1.43, "PBE0-D3(BJ)": 1.52, "r²SCAN-D4": 1.53, "B2GP-PLYP-D3(BJ)": 1.5, "CCSD(T)": 1.56}, "agreement": "They agree on its sign, and span 0.13 eV (9% of ωB97M-V's).", "of_which_eV": {"spin–orbit": 0.0}}, "the_ion's_relaxation_from_the_neutral's_structure_in_ωB97M-V_eV": -0.43, "the_extra_electron's_orbital_in_the_relaxed_anion_in_ωB97M-V": {"percent_on": {"La 5d": 51, "La 6s": 36, "beyond the free atoms' filled and partly filled shells": 12}, "rms_radius_Å": 2.3, "without_that_electron_it_is_a": "singlet"}, "notes": ["La(SiMe3)Cl2⁻ has 1 stretched or broken La–C bond (4.28 Å) and 2 stretched or broken La–H bonds (4.39 Å).", "A spectrum is unlikely to show the adiabatic value, since that form is so unlike the neutral, and a barrier may lie between them.", "In the search's def2-SVP, the lowest form with the neutral's bonds is a doublet 0.1 eV higher, which may not be a minimum."]}, "breaking": {"a_threshold_is": "The least energy that an electron has to bring, for two parts at rest in their lowest forms. An ion can appear later than that, since no barrier or rate of breaking is calculated, and attachment happens only at the molecule's resonances, which aren't calculated either. A negative threshold means that the step gives out energy. To break a bond into neutrals or an ion pair, an electron usually has to excite the molecule first, which can take several eV more than the energy given. Only the breaks that are listed were calculated, and another, such as one within a ligand or the loss of H2 or HX, may need less.", "breaks": [{"parts": [{"species": "LaCl2", "name": "lanthanum dichloride", "spins": {"LaCl2": "doublet", "LaCl2⁺": "singlet", "LaCl2⁻": "singlet"}, "in_ωB97M-V_eV": {"adiabatic ionisation energy": 5.86, "adiabatic electron affinity": 1.28}}, {"species": "SiMe3", "name": "trimethylsilyl radical", "spins": {"SiMe3": "doublet", "SiMe3⁺": "singlet", "SiMe3⁻": "singlet"}, "in_ωB97M-V_eV": {"adiabatic ionisation energy": 6.05, "adiabatic electron affinity": 0.92}}], "thresholds": [{"bond dissociation energy at 0 K": "La(SiMe3)Cl2 → LaCl2 + SiMe3", "eV": {"ωB97M-V": 2.46, "PBE0-D3(BJ)": 2.26, "r²SCAN-D4": 2.14, "B2GP-PLYP-D3(BJ)": 2.37, "CCSD(T)": 2.38}, "agreement": "They agree on its sign, and span 0.32 eV (13% of ωB97M-V's).", "of_which_eV": {"zero-point": -0.02, "spin–orbit": 0.0}}, {"dissociative ionisation": "e⁻ + La(SiMe3)Cl2 → LaCl2⁺ + SiMe3 + 2 e⁻", "eV": {"ωB97M-V": 8.32, "PBE0-D3(BJ)": 8.19, "r²SCAN-D4": 8.07, "B2GP-PLYP-D3(BJ)": 8.32, "CCSD(T)": 8.32}, "agreement": "They agree on its sign, and span 0.25 eV (3% of ωB97M-V's).", "of_which_eV": {"zero-point": -0.02, "spin–orbit": 0.0}, "dissociation_energy_of_La(SiMe3)Cl2⁺_into_these_in_ωB97M-V_eV": 1.38}, {"dissociative ionisation": "e⁻ + La(SiMe3)Cl2 → LaCl2 + SiMe3⁺ + 2 e⁻", "eV": {"ωB97M-V": 8.51, "PBE0-D3(BJ)": 8.49, "r²SCAN-D4": 8.43, "B2GP-PLYP-D3(BJ)": 8.53, "CCSD(T)": 8.64}, "agreement": "They agree on its sign, and span 0.21 eV (2% of ωB97M-V's).", "of_which_eV": {"zero-point": -0.04, "spin–orbit": 0.0}, "dissociation_energy_of_La(SiMe3)Cl2⁺_into_these_in_ωB97M-V_eV": 1.57}, {"dissociative attachment": "e⁻ + La(SiMe3)Cl2 → LaCl2⁻ + SiMe3", "eV": {"ωB97M-V": 1.18, "PBE0-D3(BJ)": 1.14, "r²SCAN-D4": 0.94, "B2GP-PLYP-D3(BJ)": 1.1, "CCSD(T)": 0.92}, "agreement": "They agree on its sign, and span 0.26 eV (22% of ωB97M-V's).", "of_which_eV": {"zero-point": -0.03, "spin–orbit": -0.01}, "dissociation_energy_of_La(SiMe3)Cl2⁻_into_these_in_ωB97M-V_eV": 2.32}, {"dissociative attachment": "e⁻ + La(SiMe3)Cl2 → LaCl2 + SiMe3⁻", "eV": {"ωB97M-V": 1.54, "PBE0-D3(BJ)": 1.54, "r²SCAN-D4": 1.45, "B2GP-PLYP-D3(BJ)": 1.59, "CCSD(T)": 1.47}, "agreement": "They agree on its sign, and span 0.14 eV (9% of ωB97M-V's).", "of_which_eV": {"zero-point": -0.08, "spin–orbit": 0.0}, "dissociation_energy_of_La(SiMe3)Cl2⁻_into_these_in_ωB97M-V_eV": 2.68}, {"ion pair": "e⁻ + La(SiMe3)Cl2 → LaCl2⁻ + SiMe3⁺ + e⁻", "eV": {"ωB97M-V": 7.23, "PBE0-D3(BJ)": 7.37, "r²SCAN-D4": 7.24, "B2GP-PLYP-D3(BJ)": 7.27, "CCSD(T)": 7.18}, "agreement": "They agree on its sign, and span 0.19 eV (3% of ωB97M-V's).", "of_which_eV": {"zero-point": -0.05, "spin–orbit": -0.01}}]}, {"parts": [{"species": "La(SiMe3)Cl", "name": "chloro(trimethylsilyl)lanthanum", "spins": {"La(SiMe3)Cl": "doublet", "La(SiMe3)Cl⁺": "singlet", "La(SiMe3)Cl⁻": "singlet"}, "in_ωB97M-V_eV": {"adiabatic ionisation energy": 5.11, "adiabatic electron affinity, to La(SiMe3)Cl⁻ (rearranged)": 1.09}, "notes": ["La(SiMe3)Cl has 1 further La–C contact at a bonding distance (2.83 Å).", "La(SiMe3)Cl⁻ has 1 stretched or broken La–C bond (4.09 Å).", "In ωB97M-V a singlet form of La(SiMe3)Cl⁻ with the neutral's bonds lies 0.04 eV higher at 0 K, and gives an affinity of 1.04 eV."]}, {"species": "Cl", "name": "chlorine atom", "spins": {"Cl": "doublet", "Cl⁺": "triplet", "Cl⁻": "singlet"}, "in_ωB97M-V_eV": {"adiabatic ionisation energy": 12.99, "adiabatic electron affinity": 3.59}}], "thresholds": [{"bond dissociation energy at 0 K": "La(SiMe3)Cl2 → La(SiMe3)Cl + Cl", "eV": {"ωB97M-V": 5.54, "PBE0-D3(BJ)": 5.39, "r²SCAN-D4": 5.38, "B2GP-PLYP-D3(BJ)": 5.46, "CCSD(T)": 5.4}, "agreement": "They agree on its sign, and span 0.16 eV (3% of ωB97M-V's).", "of_which_eV": {"zero-point": -0.03, "spin–orbit": -0.03}}, {"dissociative ionisation": "e⁻ + La(SiMe3)Cl2 → La(SiMe3)Cl⁺ + Cl + 2 e⁻", "eV": {"ωB97M-V": 10.65, "PBE0-D3(BJ)": 10.53, "r²SCAN-D4": 10.56, "B2GP-PLYP-D3(BJ)": 10.63, "CCSD(T)": 10.61}, "agreement": "They agree on its sign, and span 0.12 eV (1% of ωB97M-V's).", "of_which_eV": {"zero-point": -0.02, "spin–orbit": -0.04}, "dissociation_energy_of_La(SiMe3)Cl2⁺_into_these_in_ωB97M-V_eV": 3.71}, {"dissociative ionisation": "e⁻ + La(SiMe3)Cl2 → La(SiMe3)Cl + Cl⁺ + 2 e⁻", "eV": {"ωB97M-V": 18.53, "PBE0-D3(BJ)": 18.36, "r²SCAN-D4": 18.41, "B2GP-PLYP-D3(BJ)": 18.35, "CCSD(T)": 18.3}, "agreement": "They agree on its sign, and span 0.23 eV (1% of ωB97M-V's).", "of_which_eV": {"zero-point": -0.03, "spin–orbit": -0.01}, "dissociation_energy_of_La(SiMe3)Cl2⁺_into_these_in_ωB97M-V_eV": 11.59}, {"dissociative attachment": "e⁻ + La(SiMe3)Cl2 → La(SiMe3)Cl⁻ (rearranged) + Cl", "eV": {"ωB97M-V": 4.46, "PBE0-D3(BJ)": 4.28, "r²SCAN-D4": 4.33, "B2GP-PLYP-D3(BJ)": 4.31, "CCSD(T)": 4.17}, "agreement": "They agree on its sign, and span 0.29 eV (7% of ωB97M-V's).", "of_which_eV": {"zero-point": -0.05, "spin–orbit": -0.06}, "dissociation_energy_of_La(SiMe3)Cl2⁻_into_these_in_ωB97M-V_eV": 5.59}, {"dissociative attachment": "e⁻ + La(SiMe3)Cl2 → La(SiMe3)Cl + Cl⁻", "eV": {"ωB97M-V": 1.96, "PBE0-D3(BJ)": 1.87, "r²SCAN-D4": 1.81, "B2GP-PLYP-D3(BJ)": 1.95, "CCSD(T)": 1.87}, "agreement": "They agree on its sign, and span 0.15 eV (8% of ωB97M-V's).", "of_which_eV": {"zero-point": -0.03, "spin–orbit": 0.01}, "dissociation_energy_of_La(SiMe3)Cl2⁻_into_these_in_ωB97M-V_eV": 3.1}, {"ion pair": "e⁻ + La(SiMe3)Cl2 → La(SiMe3)Cl⁺ + Cl⁻ + e⁻", "eV": {"ωB97M-V": 7.06, "PBE0-D3(BJ)": 7.01, "r²SCAN-D4": 6.99, "B2GP-PLYP-D3(BJ)": 7.12, "CCSD(T)": 7.09}, "agreement": "They agree on its sign, and span 0.13 eV (2% of ωB97M-V's).", "of_which_eV": {"zero-point": -0.02, "spin–orbit": 0.0}}]}], "notes": ["In ωB97M-V the lowest dissociative ionisation here is e⁻ + La(SiMe3)Cl2 → LaCl2⁺ + SiMe3 + 2 e⁻, at 8.32 eV. It's the lowest in the other methods too.", "In ωB97M-V the lowest dissociative attachment here is e⁻ + La(SiMe3)Cl2 → LaCl2⁻ + SiMe3, at 1.18 eV. It's the lowest in the other methods too."]}, "structures": [{"species": "La(SiMe3)Cl2", "spin": "singlet", "in_ωB97X-D3(BJ)": {"parts": [{"part": "La", "count": 1, "Hirshfeld_charge_e": 0.76}, {"part": "SiMe3", "count": 1, "distances_Å": {"La–Si": 2.834}, "Hirshfeld_charge_e": -0.07}, {"part": "Cl", "count": 2, "distances_Å": {"La–Cl": 2.614}, "Hirshfeld_charge_e": -0.35}], "angles_degrees": {"Cl–La–Cl": [128], "Cl–La–Si": [114, 117]}, "zero_point_energy_eV": 3.074, "atoms_Å": "La 0.000 0.000 0.000; C 2.839 -2.474 -1.874; Si 2.202 -0.714 -1.635; C 3.234 0.430 -2.724; C 0.453 -0.760 -2.587; H 2.166 -3.213 -1.409; H 3.824 -2.588 -1.394; H 2.952 -2.731 -2.941; H 4.248 0.536 -2.305; H 2.797 1.440 -2.777; H 3.333 0.040 -3.751; H 0.694 -1.072 -3.614; H -0.280 -1.515 -2.230; H -0.065 0.216 -2.705; Cl -0.459 2.557 0.287; Cl -0.919 -1.958 1.464"}}, {"species": "La(SiMe3)Cl2⁺", "spin": "doublet", "⟨S²⟩_in_ωB97M-V": 0.75, "starts_relaxed": {"by the learned potential": 22, "by DFT": 3}, "in_ωB97X-D3(BJ)": {"parts": [{"part": "La", "count": 1, "Hirshfeld_charge_e": 0.97, "Hirshfeld_spin": 0.27}, {"part": "SiMe3", "count": 1, "distances_Å": {"La–Si": 3.003}, "Hirshfeld_charge_e": 0.52, "Hirshfeld_spin": 0.68}, {"part": "Cl", "count": 2, "distances_Å": {"La–Cl": 2.537}, "Hirshfeld_charge_e": -0.24, "Hirshfeld_spin": 0.02}], "angles_degrees": {"Cl–La–Cl": [117], "Cl–La–Si": [85, 86]}, "zero_point_energy_eV": 3.087, "atoms_Å": "La 0.000 0.000 0.000; C 3.488 -1.022 -2.131; Si 2.482 0.441 -1.631; C 3.328 2.063 -1.389; C 0.865 0.605 -2.640; H 2.873 -1.929 -2.217; H 4.280 -1.210 -1.390; H 3.973 -0.823 -3.102; H 4.115 1.970 -0.625; H 2.631 2.849 -1.066; H 3.807 2.378 -2.333; H 1.162 0.857 -3.672; H 0.287 -0.335 -2.740; H 0.206 1.445 -2.339; Cl 0.976 1.705 1.606; Cl 0.816 -2.393 0.198"}}, {"species": "La(SiMe3)Cl2⁻", "spin": "doublet", "⟨S²⟩_in_ωB97M-V": 0.75, "starts_relaxed": {"by the learned potential": 22, "by DFT": 3}, "in_ωB97X-D3(BJ)": {"parts": [{"part": "La", "count": 1, "Hirshfeld_charge_e": 0.23, "Hirshfeld_spin": 0.93}, {"part": "SiMe3", "count": 1, "distances_Å": {"La–Si": 3.07}, "Hirshfeld_charge_e": -0.41, "Hirshfeld_spin": 0.04}, {"part": "Cl", "count": 2, "distances_Å": {"La–Cl": 2.667}, "Hirshfeld_charge_e": -0.41, "Hirshfeld_spin": 0.01}], "angles_degrees": {"Cl–La–Cl": [120], "Cl–La–Si": [108, 110]}, "zero_point_energy_eV": 3.05, "atoms_Å": "La 0.000 0.000 0.000; C 2.040 -2.387 -2.846; Si 0.768 -0.958 -2.814; C 1.579 0.368 -3.928; C -0.659 -1.623 -3.902; H 1.653 -3.279 -2.324; H 2.979 -2.095 -2.346; H 2.285 -2.680 -3.884; H 2.494 0.773 -3.464; H 0.895 1.216 -4.103; H 1.855 -0.054 -4.913; H -0.288 -1.953 -4.890; H -1.160 -2.483 -3.425; H -1.426 -0.848 -4.068; Cl 2.136 1.145 1.113; Cl -2.317 1.323 -0.063"}}], "notes_on_the_results": {"doubts": ["In the reference determinant of CCSD(T), La(SiMe3)Cl⁻ is a mixture of spins (⟨S²⟩ is 0.57, against 0.00 for a pure singlet), which makes CCSD(T) less sure."]}, "run_times": ["ωB97X-D3(BJ) relaxations of a neutral species, with its vibrations, and its single points in four functionals and with spin–orbit coupling, and its ions at that structure, its Hartree–Fock orbitals and its dipole in small fields, in PySCF, 3 runs (15 to 16 atoms): 601 to 2,155 s each on 8 vCPUs (AMD EPYC).", "CCSD(T) in a quadruple-zeta basis, in PySCF, 6 runs (16 atoms): 834 to 8,330 s each on 32 vCPUs (AMD EPYC, Intel Xeon).", "search over the ions' shapes, conformers and spins, with the learned potential OrbMol-v2, 4 runs (3 to 16 atoms): 16 to 71 s each on 4 vCPUs (AMD EPYC).", "ωB97X-D3(BJ) relaxations of a cation, with its vibrations, and its single points in four functionals and with spin–orbit coupling, in PySCF, 3 runs (15 to 16 atoms): 594 to 1,407 s each on 8 vCPUs (AMD EPYC, Intel Xeon).", "ωB97X-D3(BJ) relaxations of an anion, with its vibrations, and its single points in four functionals and with spin–orbit coupling, in PySCF, 3 runs (15 to 16 atoms): 549 to 1,940 s each on 8 vCPUs (AMD EPYC, Intel Xeon).", "ωB97X-D3(BJ) relaxations of a neutral species, with its vibrations, and its single points in four functionals and with spin–orbit coupling, and its ions at that structure, its Hartree–Fock orbitals and its dipole in small fields, in PySCF, 3 runs (1 to 13 atoms): 20 to 498 s each on 4 vCPUs (AMD EPYC).", "CCSD(T) in a quadruple-zeta basis, in PySCF, 6 runs (3 to 13 atoms): 60 to 508 s each on 8 vCPUs (AMD EPYC).", "ωB97X-D3(BJ) relaxations of a cation, with its vibrations, and its single points in four functionals and with spin–orbit coupling, in PySCF, 3 runs (1 to 13 atoms): 14 to 216 s each on 4 vCPUs (AMD EPYC).", "ωB97X-D3(BJ) relaxations of an anion, with its vibrations, and its single points in four functionals and with spin–orbit coupling, in PySCF, 3 runs (1 to 13 atoms): 13 to 654 s each on 4 vCPUs (AMD EPYC).", "search over shapes, conformers and spins, with the learned potential OrbMol-v2 (15 atoms): 29 s on 4 vCPUs (AMD EPYC).", "CCSD(T) in a quadruple-zeta basis, in PySCF, 9 runs (15 atoms): 283 to 9,104 s each on 16 vCPUs (AMD EPYC, Intel Xeon).", "ωB97X-D3(BJ) relaxations of a cation, with a single point in ωB97M-V, in PySCF (15 atoms): 155 s on 8 vCPUs (Intel Xeon).", "CCSD(T) in a quadruple-zeta basis, in PySCF, 3 runs (1 atoms): 6 to 10 s each on 4 vCPUs (AMD EPYC)."]}